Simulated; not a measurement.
{"formula": "GaP", "crystal": "GaP", "space_group": "F-43m", "property": "how much a point defect lowers the lattice thermal conductivity", "of": {"defect": "B on P's site", "site": "4c (0.25, 0.25, 0.25)", "charge": -1, "unpaired_electrons": 1, "masses_amu": {"B": 10.8, "P": 31.0}, "1e20_per_cm3_as_percent_of_the_atoms": 0.2}, "method": {"programs": "VASP 6.6.1, with our own scripts for the relaxations and force constants", "steps": ["The defect's spin and starting structure were taken from a separate search of ours in VASP, among several structures.", "The aim was to relax it in r²SCAN in supercells of 64 and 216 sites, and in HSE06 and PBEsol in 64, in a uniform background charge, and to take its force constants from moving the nearby atoms by ±0.02 Å, for its scattering of phonons. The runs have a cutoff of 420 eV and one k-point, away from Γ, but for r²SCAN's relaxation in the small supercell, which has 4 symmetric ones."], "sites_in_the_supercells": {"small": 64, "large": 216}}, "no_result": "Relaxed in r²SCAN, in the small supercell with 4 symmetric k-points, its highest filled level lies only 0.07 eV below the lowest empty one of that spin. Its vibrations would then mix those levels, which force constants don't describe.", "structure": {"host": {"cell_in_Å": {"r²SCAN": {"a": 5.467}, "HSE06": {"a": 5.463}, "PBEsol": {"a": 5.474}}, "sites_in_r²SCAN": [["Ga", "4a", 0.0, 0.0, 0.0], ["P", "4c", 0.25, 0.25, 0.25]], "starting_structure": "a measured one from the Crystallography Open Database"}}, "notes": ["VASP prints its BRMIX warning once in a charged cell's first, rough run, since that starts from neutral atoms' density. That one is harmless."], "run_times": ["r²SCAN relaxation in VASP (64 atoms): 621 s on 32 vCPUs (AMD EPYC)."]}